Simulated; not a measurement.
{"formula": "Li3LaNp2S6", "space_group": "C2/m", "property": "effective masses", "method": {"name": "r²SCAN without spin–orbit coupling or phonons, as the bare bands' conductivity masses, averaged over each edge's carriers at 300 K", "program": "The DFT code and BoltzTraP2 26.3.1"}, "notes": ["A carrier's mass is the harmonic mean over directions.", "The distance to the next band is the least at one k-point, among the states within 0.1 eV of the edge.", "The masses are averaged over magnetic domains.", "The moments are held in their order, which a real crystal may have lost at 300 K. Another order, even of nearly the same energy, can halve or double a heavy mass.", "In reality an actinide's 5f bands are much changed by spin–orbit coupling and by correlation, which are left out, so the figures for any edge that is made of them are only a rough guide.", "The remaining notes are on the crystal's structure and ground state.", "A partly filled 5f shell has several states in r²SCAN, and a calculation can end in one that is up to 0.1 eV per atom above the lowest, with another gap and another ranking of the magnetic orders.", "The ground state's moments on neptunium are the spins alone, without the orbital moments that spin–orbit coupling brings. The real moments on neptunium, and their order, may be quite different, or they may vanish.", "r²SCAN puts the filled 5f levels of neptunium too high and the empty ones too low, so the real gap may be much wider than r²SCAN's.", "With spin–orbit coupling a gap in r²SCAN is usually too narrow, so it needn't be nearer the real one than the gap without.", "r²SCAN can choose the wrong magnetic order, or give one to a crystal that really has none."], "caution": "Some of these results are doubtful; see the notes after them.", "values": {"electron_mass_mₑ": 0.58, "electron_masses_by_direction_mₑ": {"along b": 0.5, "at 10° from [101]": 0.57, "at 14° from [10−1]": 0.69}, "electron_density_of_states_mass_mₑ": 1.1, "effective_density_of_conduction_states_at_300_K_per_cm3": 2.8e+19, "distance_to_the_next_conduction_band_of_its_spin_eV": 0.0, "hole_mass_mₑ": 13, "hole_masses_by_direction_mₑ": {"along b": 7.5, "at 8° from a": 13, "at 8° from the normal to the ab plane": 43}, "hole_density_of_states_mass_mₑ": 11, "effective_density_of_valence_states_at_300_K_per_cm3": 9.7e+20, "distance_to_the_next_valence_band_of_its_spin_eV": 0.0}, "structure": {"cell": {"a": 7.052, "b": 12.24, "c": 6.607, "beta": 110.65}, "sites": [["Li", "2a", 0, 0, 0], ["Li", "4g", 0, 0.3256, 0], ["La", "2d", 0, 0.5, 0.5], ["Np", "4h", 0, 0.1661, 0.5], ["S", "4i", 0.2433, 0, 0.7556], ["S", "8j", 0.2459, 0.1704, 0.246]], "relaxed_in": "r²SCAN", "starting_structure": "a calculated one from the Alexandria database"}, "ground_state": {"method": "r²SCAN", "program": "dft", "energy_above_hull_meV_per_atom": 41, "magnetic_order": "antiferromagnetic", "kind_of_order_is_decided_in_this_method": false}, "notes_on_the_results": {"notes": ["The gap of these bands, 0.93 eV, is well under HSE06's, 1.70, so their edges may be other states than the real ones, or have other shapes.", "The magnetic cell is twice as large as the crystal's primitive cell. That folds the bands, so the next band can be the same one, brought from another wavevector.", "The remaining notes are on the crystal's structure and ground state.", "The magnetic order is undecided, since the lowest states are too close to rank with confidence.", "The gap depends on the order: in r²SCAN and on the same k-points, another state, with a net moment of 8.0 μB per formula unit, has a gap that is 0.33 eV narrower."], "on_the_method": {"known_error": "We have no test on magnets or on bands as narrow as its holes', whose masses depend strongly on the functional, and whose real carriers often hop as small polarons."}}, "run_times": {"this_property": ["r²SCAN single point with band energies, 6 runs (24 atoms, 96 k-points, spin-polarised): from 4.7 min (bands at 1 k-point) to 22 min (bands at 320 k-points) on 16 vCPUs (Intel Xeon), summing to 55 min.", "BoltzTraP2, band interpolation and Boltzmann transport (24 atoms, 22 bands, 585 irreducible k-points): 8 s on 4 vCPUs (AMD EPYC).", "Together these used 15 vCPU-hours."]}}